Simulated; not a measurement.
{"formula": "ZnO", "space_group": "P6_3mc", "property": "point defect", "of": {"defect": "interstitial Zn"}, "method": {"name": "HSE06 supercell at one k-point, with the atoms held where r²SCAN left them after a search in PBEsol, and corrected for its size", "program": "VASP 6.6.1, with our DFT code for the band gap and the permittivities, and pydefect 0.10.1 for the correction"}, "notes": ["Charges from +2 to 0 were calculated, in a supercell of 108 atoms whose images lie 9.7 Å apart. There, at one mean-value k-point, away from Γ, VASP relaxed eight defect structures with PBEsol, and then, with r²SCAN, the best at each charge that the defect held. A relaxation stops, often at its first step in the second functional, once it is predicted to gain under 4 meV more in the first or 8 meV in the second, and that gain is counted. One that runs out of steps may have up to 50 meV left. The size correction (after Kumagai and Oba) uses a static permittivity of 9.1 to 9.4 by axis.", "Only its likeliest places were calculated, so a lower one may have been missed. Only the nearest neighbours are listed, so longer bonds may be left out.", "The remaining notes are on the crystal's structure and ground state.", "A crystal with this formula and space group has been made, but this one began from another, predicted structure, and needn't have the same arrangement of atoms.", "The gap of an oxide of Zn, Cd, In or tetravalent Sn in r²SCAN is often half the real one."], "caution": "Some of these results are doubtful; see the notes after them.", "values": {"host_band_gap_eV": 2.44, "stable_charges": [2, 1, 0], "further_charges_may_be_stable": true, "transition_levels": [{"charges": "+2/+1", "above_valence_band_eV": 2.31, "below_conduction_band_eV": 0.13, "kind": "shallow donor"}, {"charges": "+1/0", "above_valence_band_eV": 2.41, "below_conduction_band_eV": 0.03, "kind": "shallow donor"}]}, "structure": {"cell": {"a": 3.224, "c": 15.732}, "sites": [["Zn", "2a", 0, 0, 0], ["Zn", "2b", "1/3", "2/3", 0.1665], ["Zn", "2b", "1/3", "2/3", 0.8333], ["O", "2a", 0, 0, 0.1252], ["O", "2b", "1/3", "2/3", 0.292], ["O", "2b", "1/3", "2/3", 0.9588]], "relaxed_in": "r²SCAN", "starting_structure": "a calculated one from the Open Quantum Materials Database"}, "ground_state": {"method": "r²SCAN", "program": "our DFT code", "energy_above_hull_meV_per_atom": 6, "magnetic_order": "none"}, "notes_on_the_results": {"notes": ["VASP then ran HSE06 on two of the defect's structures and on the perfect cell, with the atoms held. Those are the states that were stable in r²SCAN or might become so, and the hybrid hasn't tested any other charge. The valence-band top is the perfect cell's highest level, moved by r²SCAN's step from its k-point to the true top, and the gap of 2.4 eV is HSE06's by our DFT code.", "As the Fermi level rises through the gap, the defect's charge goes from +2 to +1, then 0. (+2/+1) is shallow: no deeper state of its electron was found, and a hydrogen-like model with a calculated band mass of 0.2 free-electron masses binds it by roughly 0.13 eV. (+1/0) is shallow: no deeper state of its electron was found, and a hydrogen-like model with a calculated band mass of 0.2 free-electron masses binds it by roughly 0.032 eV. No negative state was found to be stable in the gap.", "Counting from the valence-band top, the study from r²SCAN's energies, in the same gap, has (+2/+1) shallow, about 0.13 eV from the conduction-band bottom by a hydrogen-like model; (+1/0) shallow, about 0.032 eV from the conduction-band bottom by a hydrogen-like model.", "At a charge of +2, it has 4 O at 1.94 Å.", "No run was made at a negative charge, since the search stops where PBEsol shows no level of the defect's own for more electrons, so such a state isn't ruled out.", "A shallow level's depth isn't the hybrid's own, since the model takes its mass and permittivity from the study in r²SCAN. HSE06 often makes so wide a gap too narrow, by a few tenths of an eV or, in the widest, by over 2 eV, so levels may lie further from one edge or both than is given, and one just inside the true gap may be missed.", "The remaining notes are on the crystal's structure and ground state.", "The crystal lies 6 meV per atom above another structure of this formula, a measured one (COD 2300450) in space group P6_3mc too but with its atoms arranged differently."], "on_the_method": {"known_error": "This sort of defect wasn't checked systematically, but donors' levels deeper than 0.1 eV were 0.3 eV from measured ones on average, and anion vacancies' 0.5 eV."}}, "run_times": {"this_property": ["Our DFT code, r²SCAN single point (12 atoms, 98 k-points): 8 s on 4 vCPUs (AMD EPYC).", "Our DFT code, HSE06 single point (12 atoms, 162 k-points): 40 s on 16 vCPUs (AMD EPYC).", "Our DFT code, r²SCAN single point with band energies (12 atoms, 162 k-points, bands at 4 k-points): 9 s on 4 vCPUs (AMD EPYC).", "Our DFT code, r²SCAN DFPT Γ-point phonons, permittivity and Born charges with their ground state (12 atoms, 200 k-points, 675-point k-mesh for the density and further k-points of its own for the field's response): 90 s on 16 vCPUs (AMD EPYC).", "pydefect, finite-size charge corrections, 9 runs: 3 to 4 s each on 4 vCPUs (AMD EPYC), summing to 29 s.", "Its runs, timed or not, include those on the perfect crystal, and the semilocal search for the defect's structures."]}}